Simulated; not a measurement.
{"formula": "Sr3NiScO6", "space_group": "C2/c", "property": "effective masses", "method": {"name": "r²SCAN+U without spin–orbit coupling or phonons, as the bare bands' conductivity masses, averaged over each edge's carriers at 300 K", "program": "The DFT code and BoltzTraP2 26.3.1"}, "notes": ["A carrier's mass is the harmonic mean over directions.", "The distance to the next band is the least at one k-point, among the states within 0.1 eV of the edge.", "A density-of-states mass is that of one band with both spins which would hold as many carriers.", "The moments are held in their order, which a real crystal may have lost at 300 K. Another order, even of nearly the same energy, can halve or double a heavy mass.", "Values are capped at 50 mₑ. A heavier mass is only rough, and the interpolation's noise can make it far too light.", "These masses can depend strongly on the U, and with the same U two codes differed by a quarter in one of our tests. Real carriers in such a crystal may hop as small polarons, which are left out.", "Coordinates of k are in the reciprocal axes of the conventional cell.", "The remaining notes are on the crystal's structure and ground state.", "In our tests on oxides, the gap in r²SCAN with a U missed measured ones by 0.5 eV on average, and was about as often too wide as too narrow.", "r²SCAN+U can choose the wrong magnetic order, or give one to a crystal that really has none.", "With a U, an order of the d orbitals can distort a crystal far more than it really does."], "caution": "Some of these results are doubtful; see the notes after them.", "values": {"electron_mass_mₑ": 4.4, "electron_masses_by_direction_mₑ": {"along b": 2.9, "along a": 3.1, "normal to the ab plane": "over 50"}, "electron_density_of_states_mass_mₑ": 5.5, "effective_density_of_conduction_states_at_300_K_per_cm3": 3.2e+20, "conduction_bottom_at": "zone-boundary point k = (0, 0, 0.5)", "distance_to_the_next_conduction_band_of_its_spin_eV": 0.0, "distance_to_the_conduction_bottom_of_the_other_spin_eV": 1.54, "hole_mass_mₑ": 4.1, "hole_masses_by_direction_mₑ": {"normal to the ab plane": 1.9, "along a": 8.4, "along b": 12}, "hole_density_of_states_mass_mₑ": 4.4, "effective_density_of_valence_states_at_300_K_per_cm3": 2.3e+20, "valence_top_at": "near k = (0.77, 0, −0.53)", "distance_to_the_next_valence_band_of_its_spin_eV": 0.0, "distance_to_the_valence_top_of_the_other_spin_eV": 0.81}, "structure": {"cell": {"a": 8.934, "b": 9.641, "c": 6.787, "beta": 93.99}, "sites": [["Sr", "4e", 0, 0.1191, 0.25], ["Sr", "8f", 0.1866, 0.4333, 0.3795], ["Ni", "4c", 0.25, 0.25, 0], ["Sc", "4e", 0, 0.7458, 0.25], ["O", "8f", 0.0664, 0.3449, 0.0383], ["O", "8f", 0.1221, 0.0943, 0.9078], ["O", "8f", 0.2169, 0.3211, 0.7037]], "relaxed_in": "r²SCAN+U (U = 2.4 eV on Ni)", "starting_structure": "a calculated one from the Materials Project"}, "ground_state": {"method": "r²SCAN+U", "program": "dft", "energy_above_hull_meV_per_atom": 0, "magnetic_order": "ferromagnetic"}, "notes_on_the_results": {"notes": ["Electrons, whose edge lies at the zone-boundary point k = (0, 0, 0.5): 2.88 mₑ along b, 3.13 along a and 100 normal to the ab plane, with a harmonic mean of 4.43. Their density-of-states mass, that of one band with both spins which would hold as many carriers as all their valleys do, is 5.45 mₑ. Two bands of one spin meet at the edge. The other spin's edge lies about 1.54 eV higher.", "HSE06 puts the conduction bottom at Γ, so the electrons' masses may differ from these.", "The gap of these bands, 0.80 eV, is well under HSE06's, 2.24, but HSE06 can overstate the gaps of such compounds, so either may be the nearer.", "The remaining notes are on the crystal's structure and ground state.", "The crystal's relaxation began in space group R-3c with 22 atoms in the primitive cell, and didn't keep that symmetry."], "on_the_method": {"known_error": "We have no test on magnets or on bands as narrow as its electrons' and holes', whose masses depend strongly on the functional and the U, and whose real carriers often hop as small polarons."}}, "run_times": {"this_property": ["r²SCAN+U single point with band energies, 6 runs (22 atoms, 144 k-points, spin-polarised): from 29 s (bands at 2 k-points) to 93 s (bands at 320 k-points) on 16 vCPUs (AMD EPYC), summing to 6.5 min.", "BoltzTraP2, band interpolation and Boltzmann transport (22 atoms, 4 bands, 348 irreducible k-points): 4 s on 4 vCPUs (Intel Xeon).", "Together these used 1.8 vCPU-hours."]}}